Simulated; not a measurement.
{"series": "Adatoms on Ta(110) with Ga in a quarter of its top layer", "what_changes": "the adatom", "about": "These values are gathered from the members' own records, and the series may have further members that aren't given here. A pair of members is compared in the methods that have both. The methods disagree on it if two put it in opposite orders, each by more than any stated margin, and it's otherwise too close to tell if one is within that margin. Signs are counted likewise. A percentage is null where the mean size is within the margin. Agreement between methods doesn't show that they're right.", "quantities": [{"quantity": "barrier for hopping, in the easiest direction, in eV", "methods_and_checks": ["Plane-wave PAW in the DFT code. Sites and paths were searched on a learned potential that was corrected to each member's first method, and were converged in every semilocal one, while any hybrid's values are single points. A barrier for hopping is the highest saddle on the lowest route that was found from the adatom's lowest site to a copy of it, less that site's energy. On flat faces, mostly of metals, r²SCAN+rVV10's barriers have a median error of 26% against 87 measurements, which misses our mark of 20%. No strained, capped, alloyed or partly covered metal was among them."], "members": [{"member": "Co", "r²SCAN+rVV10": 0.996, "PBEsol": 1.013, "RPBE": 0.933}, {"member": "Cu", "note": "Its own record lists a doubt.", "r²SCAN+rVV10": 0.557, "PBEsol": 0.517, "RPBE": 0.417}, {"member": "Mo", "r²SCAN+rVV10": 1.426, "PBEsol": 1.396, "RPBE": 1.304}, {"member": "Ru", "r²SCAN+rVV10": 1.258, "PBEsol": 1.221, "RPBE": 1.117}, {"member": "W", "r²SCAN+rVV10": 1.548, "PBEsol": 1.534, "RPBE": 1.419}], "agreement": {"margin": 0.02, "all methods": {"on_each_member's_sign": {"agree": 5, "disagree": 0}, "on_each_pair's_order": {"agree": 10, "disagree": 0}}, "PBEsol against r²SCAN+rVV10": {"on_each_member's_sign": {"agree": 5, "disagree": 0}, "on_each_pair's_order": {"agree": 10, "disagree": 0}, "mean_difference": -0.0208, "mean_absolute_difference_as_percent_of_the_mean_size": 2.4, "mean_absolute_difference_in_changes_between_members_as_percent_of_their_mean_size": 5.7}, "RPBE against r²SCAN+rVV10": {"on_each_member's_sign": {"agree": 5, "disagree": 0}, "on_each_pair's_order": {"agree": 10, "disagree": 0}, "mean_difference": -0.119, "mean_absolute_difference_as_percent_of_the_mean_size": 10.3, "mean_absolute_difference_in_changes_between_members_as_percent_of_their_mean_size": 7.2}}}, {"quantity": "barrier for exchange with a surface atom, in eV", "methods_and_checks": ["Plane-wave PAW in the DFT code. Sites and paths were searched on a learned potential that was corrected to each member's first method, and were converged in every semilocal one, while any hybrid's values are single points. In an exchange the adatom takes a surface atom's place, and that atom becomes the adatom. On flat faces, mostly of metals, r²SCAN+rVV10's barriers have a median error of 26% against 87 measurements, which misses our mark of 20%. No strained, capped, alloyed or partly covered metal was among them."], "members": [{"member": "Co", "r²SCAN+rVV10": 0.804, "PBEsol": 0.559, "RPBE": 0.605}, {"member": "Cu", "note": "Its own record lists a doubt.", "r²SCAN+rVV10": 0.779, "PBEsol": 0.728, "RPBE": 0.737}, {"member": "Mo", "r²SCAN+rVV10": 1.18, "PBEsol": 1.072, "RPBE": 0.996}, {"member": "Ru", "r²SCAN+rVV10": 0.931, "PBEsol": 0.824, "RPBE": 0.805}, {"member": "W", "r²SCAN+rVV10": 1.114, "PBEsol": 1.024, "RPBE": 0.951}], "agreement": {"margin": 0.02, "all methods": {"on_each_member's_sign": {"agree": 5, "disagree": 0}, "on_each_pair's_order": {"agree": 9, "disagree": 1}}, "PBEsol against r²SCAN+rVV10": {"on_each_member's_sign": {"agree": 5, "disagree": 0}, "on_each_pair's_order": {"agree": 9, "disagree": 1}, "mean_difference": -0.12, "mean_absolute_difference_as_percent_of_the_mean_size": 12.5, "mean_absolute_difference_in_changes_between_members_as_percent_of_their_mean_size": 36.5}, "RPBE against r²SCAN+rVV10": {"on_each_member's_sign": {"agree": 5, "disagree": 0}, "on_each_pair's_order": {"agree": 9, "disagree": 1}, "mean_difference": -0.143, "mean_absolute_difference_as_percent_of_the_mean_size": 14.9, "mean_absolute_difference_in_changes_between_members_as_percent_of_their_mean_size": 33.5}}}, {"quantity": "adsorption energy, in eV", "methods_and_checks": ["Plane-wave PAW in the DFT code. Sites and paths were searched on a learned potential that was corrected to each member's first method, and were converged in every semilocal one, while any hybrid's values are single points. An adsorption energy is from the clean slab and the free atom, and is negative where the atom binds. Against 26 measured adsorption energies of metal atoms, nearly all on metals, r²SCAN+rVV10's median error is 26% (0.53 eV; always guessing the measured median gives 15%), and it binds too strongly in 21. That misses our mark of 10%."], "members": [{"member": "Co", "r²SCAN+rVV10": -4.581, "PBEsol": -5.46, "RPBE": -4.226}, {"member": "Cu", "note": "Its own record lists a doubt.", "r²SCAN+rVV10": -3.905, "PBEsol": -3.819, "RPBE": -3.061}, {"member": "Mo", "r²SCAN+rVV10": -4.925, "PBEsol": -5.9, "RPBE": -4.714}, {"member": "Ru", "r²SCAN+rVV10": -6.701, "PBEsol": -7.553, "RPBE": -6.155}, {"member": "W", "r²SCAN+rVV10": -6.499, "PBEsol": -7.237, "RPBE": -6.026}], "agreement": {"margin": 0.02, "all methods": {"on_each_member's_sign": {"agree": 5, "disagree": 0}, "on_each_pair's_order": {"agree": 10, "disagree": 0}}, "PBEsol against r²SCAN+rVV10": {"on_each_member's_sign": {"agree": 5, "disagree": 0}, "on_each_pair's_order": {"agree": 10, "disagree": 0}, "mean_difference": -0.672, "mean_absolute_difference_as_percent_of_the_mean_size": 13.3, "mean_absolute_difference_in_changes_between_members_as_percent_of_their_mean_size": 30.1}, "RPBE against r²SCAN+rVV10": {"on_each_member's_sign": {"agree": 5, "disagree": 0}, "on_each_pair's_order": {"agree": 10, "disagree": 0}, "mean_difference": 0.486, "mean_absolute_difference_as_percent_of_the_mean_size": 9.1, "mean_absolute_difference_in_changes_between_members_as_percent_of_their_mean_size": 19.4}}}]}